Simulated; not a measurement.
{"formula": "Cu6SnWSe8", "space_group": "F-43m", "property": "effective masses", "method": {"name": "r²SCAN without spin–orbit coupling or phonons, as the bare bands' conductivity masses, averaged over each edge's carriers at 300 K", "program": "The DFT code and BoltzTraP2 26.3.1"}, "notes": ["The distance to the next band is the least at one k-point, among the states within 0.1 eV of the edge.", "A density-of-states mass gives the effective density of states at 300 K, and can lie under the conductivity mass where a band isn't parabolic.", "Spin–orbit coupling on its heavy atoms can change the masses markedly.", "Spin–orbit coupling splits a degenerate valence top, and in our tests on nine cubic crystals made the holes' density-of-states mass 1.8 times lighter.", "The calculated cell is nearly 8 copies of a smaller one. That folds the bands, so the next band can be the same one, brought from another wavevector.", "The remaining notes are on the crystal's structure and ground state.", "The ground state's band edges weren't searched for again with spin–orbit coupling, so its gap with that may be too wide. The ground state's two gaps alone don't show whether spin–orbit coupling has inverted the bands.", "r²SCAN puts Cu's and Ag's filled d levels too high, so such a compound's gap is typically 0.6 to 1.1 eV too narrow, and can close."], "caution": "Some of these results are doubtful; see the notes after them.", "values": {"electron_mass_mₑ": 0.14, "electron_density_of_states_mass_mₑ": 0.12, "effective_density_of_conduction_states_at_300_K_per_cm3": 1e+18, "distance_to_the_next_conduction_band_eV": 0.87, "hole_mass_mₑ": 0.95, "hole_density_of_states_mass_mₑ": 2.6, "effective_density_of_valence_states_at_300_K_per_cm3": 1.1e+20, "distance_to_the_next_valence_band_eV": 0.0}, "structure": {"cell": {"a": 11.293}, "sites": [["Cu", "24f", 0.2468, 0, 0], ["Sn", "4c", 0.25, 0.25, 0.25], ["W", "4a", 0, 0, 0], ["Se", "16e", 0.3816, 0.3816, 0.3816], ["Se", "16e", 0.8775, 0.8775, 0.8775]], "relaxed_in": "r²SCAN", "starting_structure": "a calculated one from the Open Quantum Materials Database"}, "ground_state": {"method": "r²SCAN", "program": "dft", "energy_above_hull_meV_per_atom": 0, "magnetic_order": "none"}, "notes_on_the_results": {"notes": ["Three bands meet at the valence top.", "The gap of these bands, 0.38 eV, is well under HSE06's with spin–orbit coupling, 0.99, so a light band's mass is probably too light."], "on_the_method": {"known_error": "These bands' gap is far from HSE06's, which our tests don't cover, and a light band's mass can then be off by a factor of two or more."}}, "run_times": {"this_property": ["r²SCAN single point with band energies (16 atoms, 4×4×4 k-mesh, bands at 16 k-points): 26 s on 4 vCPUs (AMD EPYC).", "r²SCAN single point with band energies, 5 runs (16 atoms, 4×4×4 k-mesh): from 22 s (bands at 65 k-points) to 62 s (bands at 320 k-points) on 16 vCPUs (AMD EPYC), summing to 3.0 min.", "BoltzTraP2, band interpolation and Boltzmann transport (16 atoms, 7 bands, 269 irreducible k-points): 13 s on 4 vCPUs (AMD EPYC).", "Together these used 50 vCPU-minutes."]}}